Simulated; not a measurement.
{"fragment": "Sc(acac)3", "formula": "ScC15H21O6", "covered_by": "H*, 14 in the cell, or 6.9 a nm²", "abbreviations": {"acac": "acetylacetonate, C5H7O2"}, "face": "Al₃Sc(111)", "about": "Part of a network of reactions for the thermal atomic layer deposition of Al3Sc on itself. The slab was cut from the crystal at rev-vdW-DF2's lattice (a = 4.094 Å), and is 7.3 Å thick, with its lowest 50% of atoms held and Al and Sc outermost. In rev-vdW-DF2 it had the lowest surface energy of 9 endings of 5 low-index faces that aren't polar, each in its smallest cell, at chemical potentials midway between those of the film's equilibria with its two neighbouring solids. In rev-vdW-DF2's tests of this slab with Cl, CO and an adatom, a finer k-mesh than the energies' moved an energy of adsorption by up to 0.03 eV (2.3%), a wider cell (where the site was the same) by 0.04 eV (2.8%), and more held layers by 0.11 eV (7.6%), where the percentages are of those energies' mean size.", "method": "Plane-wave PAW DFT in our DFT code. rev-vdW-DF2 made the structures and vibrations, from starts that learned potentials proposed, and r²SCAN+rVV10, optB88-vdW and RPBE are single points on those structures. optB88-vdW is close kin to rev-vdW-DF2, so their agreement shows little. RPBE has no dispersion, so it binds large fragments too weakly, to the slab and to each other. A star marks what is adsorbed. Energies are electronic, with no zero-point energy unless they say so. PET-MAD ran with D3 dispersion. The slab is Al84Sc28, with its lowest 56 atoms held, in a cell of 2.03 nm² by 30 Å, with a dipole correction. Its k-mesh is 2×2 shifted for structures and 2×2 shifted for energies, which are extrapolated from a Gaussian smearing of 0.2 eV. Each energy had a search for lower electronic states. rev-vdW-DF2's also tested for a magnet, and the other methods have spin only where it found one. In a bond or a structure the slab's atoms are marked (s) and the layer's (l), and z is from the slab's highest atom under the layer alone. Atoms count as bonded within 1.22 times the sum of their covalent radii plus 0.1 Å, and hollows of different stacking aren't told apart. Wavenumbers are with the slab held still, so by the reduced mass the stretch of a bond to one of its atoms is too low, by up to about half where that atom is much the lighter. The layer is held still too, so the stretch of a heavy atom's bond to one of its light atoms can be several times too low. The layer's copies are spectators, and whatever the equation names is added to them. Every structure has that same count, which stay whole on the slab but are arranged anew, and its energy is taken against the layer alone, as its own search arranged it, which needn't be the lowest way. What is added can squeeze the spectators into the rest of a small cell, which can cost more than on a wide face at this coverage. Only a metal atom that is added, bare or in a complex, may bond to spectators, and not if one of its ligands is their like. Any other bond to one counts as another species, and so as another step. Whether such a layer would form, or last at a process's temperature, isn't tested here.", "the_layer_alone_in_rev-vdW-DF2": {"copies_by_their_bonds": {"H to 2 Al and 1 Sc": 14}}, "known_errors": ["Against 9 binding energies of H, O and small molecules on Ru, Rh and Ir, derived from measurements, the mean absolute error was 0.33 eV (29% of the mean size) in rev-vdW-DF2, 0.49 (43%) in r²SCAN+rVV10, 0.33 (29%) in optB88-vdW and 0.29 (25%) in RPBE. In rev-vdW-DF2, all of them were too strong. RPBE's error is mostly that of NH₃ and two alkanes, which it binds too weakly or not at all. In rev-vdW-DF2, 7 differences between them of over 0.2 eV (0.61 on average) were 25% off, and 100% had the right sign. So rev-vdW-DF2 missed our pass mark (0.2 eV and 25%, with differences under 50% off and 85% right in sign). Trends between faces are barely tested. No measured case had a halogen, a precursor or a large ligand, or was on Mo or a compound.", "In all 26 whole reactions that were checked against tabulated enthalpies (of metal halides, carbonyls and RuO₄), all four methods put the way from the gaseous precursor to the film too far uphill, by a mean 1.6 to 1.9 eV a molecule (47% to 57% of the mean size). Their spread doesn't show this error, and how it's shared among the steps is unknown.", "That check is of clean faces. Among spectators only two values were checked, water's binding among O on Ru and CO's barrier to burning among O on Rh (with 0.44 of a layer, against the measured 0.5), and the mean absolute error was 0.18 eV (20% of the mean size) in rev-vdW-DF2, 0.33 (37%) in r²SCAN+rVV10, 0.18 (21%) in optB88-vdW and 0.27 (30%) in RPBE. These are too few for a pass.", "A lower arrangement may exist. A fragment that is no step's reactant has seldom had such a start.", "Of 161 random states and tops on covered faces, a search twice as long from another seed found one lower by over 0.1 eV for 29 (18%), by 1.12 eV at most, and only a higher one for 25. It found one for 1 of the 2 that had none.", "In 14 random cases with no spin in the narrower cells, VASP's r²SCAN+rVV10 gave the saddles' heights over their two ends within 0.008 eV of this program's on average (1.0% of their mean size), and 0.04 eV at worst."], "search": "The learned potential PET-MAD relaxed 56 starts, and then 48 changes to the lowest. The starts brought the free molecule down onto the layer or into a hole in it, or took its poses from the clean face, so a lower form may lie behind a barrier. Another learned potential relaxed the lowest again. DFT relaxed 6 of the proposed structures.", "reaction": "Sc(acac)3(g) → Sc(acac)3*", "its_energy_eV": {"covered": {"rev-vdW-DF2": -2.23, "r²SCAN+rVV10": -2.32, "optB88-vdW": -2.52, "RPBE": 1.48, "range": "4.00 eV, 187% of their mean size (0.29 eV without RPBE)", "signs": "differ, but only by RPBE's"}, "clean": {"rev-vdW-DF2": -2.92, "r²SCAN+rVV10": -3.1, "optB88-vdW": -3.14, "RPBE": 0.71}}, "rise_from_the_clean_face_eV": {"rev-vdW-DF2": 0.69, "r²SCAN+rVV10": 0.79, "optB88-vdW": 0.62, "RPBE": 0.77, "range": "0.17 eV, 24% of their mean size (0.17 eV without RPBE)", "signs": "agree"}, "entrance": "PET-MAD pressed the molecule through the layer onto the slab and lifted it off in several ways, and DFT relaxed only the highest point of the lowest one or two, with the height of its centre held and springs that keep its bonds from stretching far, which can raise it. A point whose layer then moved by over 0.8 Å is passed over, so the easiest way in may be lower. It lay 3.0 Å from the slab, and at -0.49 eV against the free molecule in rev-vdW-DF2. So no clear barrier over the gas was seen, but the potential may hide one further in.", "in_rev-vdW-DF2": {"bonded": "Sc to 3 Al; C to 1 Sc (×3); O to 1 Al (×2); C to 1 Al; O to 1 Al and 1 Sc; O to 1 Sc", "bonded_on_the_clean_face": "Sc to 3 Al; C to 1 Sc (×2); O to 1 Al (×2); C to 1 Al and 1 Sc; C to 1 Al; O to 1 Al and 1 Sc; O to 1 Sc", "bonds_to_the_slab_Å": {"Sc1–Al(s)": [3.09, 3.18, 3.42], "C20–Sc(s)": [2.78], "O21–Al(s)": [1.91], "C22–Sc(s)": [2.46], "C24–Sc(s)": [2.62], "O29–Al(s)": [1.87], "C34–Al(s)": [2.14], "O35–Al(s)": [1.92], "O35–Sc(s)": [2.4], "O43–Sc(s)": [2.24]}, "own_bonds_Å": {"C2–C6": 1.5, "Sc1–O7": 2.1, "C6–O7": 1.28, "C6–C8": 1.4, "C8–C10": 1.4, "C10–C11": 1.5, "Sc1–O15": 2.09, "C10–O15": 1.28, "C16–C20": 1.5, "Sc1–O21": 2.17, "C20–O21": 1.39, "C20–C22": 1.39, "C22–C24": 1.45, "C24–C25": 1.53, "Sc1–O29": 2.12, "C24–O29": 1.43, "C30–C34": 1.53, "Sc1–O35": 2.26, "C34–O35": 1.49, "C34–C36": 1.48, "C36–C38": 1.37, "C38–C39": 1.5, "Sc1–O43": 2.13, "C38–O43": 1.37}, "bader_charge_e": -3.12, "bader_charges_e": {"Sc1": 2.02, "C2": 0.01, "C6": 0.77, "O7": -1.18, "C8": -0.07, "C10": 0.77, "C11": 0.01, "O15": -1.18, "C16": 0.03, "C20": 0.39, "O21": -1.32, "C22": -0.16, "C24": 0.09, "C25": 0.02, "O29": -1.32, "C30": 0.02, "C34": -0.12, "O35": -1.32, "C36": -0.1, "C38": 0.44, "C39": 0.03, "O43": -1.24}, "work_function_eV": {"the_layer_alone": 4.2, "with_it": 3.17}, "to_the_nearest_spectators_Å": ["H19–H(l) 2.11", "H32–H(l) 2.15", "H40–H(l) 2.37"], "structure_Å": "Sc1 0.00 0.00 2.61; C2 2.33 0.28 6.38; H3 2.77 1.26 6.14; H4 2.13 0.23 7.46; H5 3.08 -0.48 6.12; C6 1.10 0.07 5.55; O7 1.25 0.18 4.28; C8 -0.13 -0.23 6.16; H9 -0.17 -0.31 7.25; C10 -1.31 -0.42 5.43; C11 -2.61 -0.74 6.13; H12 -3.35 0.04 5.90; H13 -2.49 -0.82 7.21; H14 -3.01 -1.68 5.72; O15 -1.37 -0.33 4.15; C16 -1.34 -3.81 3.14; H17 -1.44 -3.32 4.13; H18 -0.96 -4.83 3.30; H19 -2.34 -3.86 2.70; C20 -0.39 -2.99 2.31; O21 -0.93 -1.80 1.83; C22 0.98 -3.19 2.41; H23 1.29 -4.10 2.92; C24 2.06 -2.32 1.96; C25 3.25 -2.34 2.92; H26 3.63 -3.36 3.06; H27 2.93 -1.93 3.90; H28 4.07 -1.71 2.56; O29 1.64 -0.98 1.69; C30 -3.35 1.94 2.93; H31 -3.87 2.89 3.15; H32 -4.11 1.26 2.52; H33 -2.97 1.51 3.87; C34 -2.23 2.20 1.93; O35 -1.69 0.90 1.43; C36 -1.17 3.02 2.55; H37 -1.55 3.87 3.11; C38 0.19 2.87 2.57; C39 1.09 3.76 3.39; H40 1.90 4.17 2.77; H41 0.53 4.59 3.84; H42 1.57 3.16 4.18; O43 0.85 1.84 1.95; Al(s) 1.40 -0.73 -0.15; Al(s) -1.19 -1.77 -0.06; Al(s) -0.69 1.06 -0.20; Sc(s) 1.00 -3.70 0.00; Al(s) -2.90 3.18 0.14; Sc(s) -3.47 0.18 -0.01; Sc(s) 2.03 2.14 0.07; H(l) -3.39 -4.15 0.89; H(l) -5.30 0.54 0.88; H(l) 3.26 3.56 0.92"}, "run_times": ["a search for a fragment's layers with the learned potential PET-MAD (160 atoms): 3,886 s on 16 vCPUs (AMD EPYC).", "anneals by molecular dynamics, and relaxations with a learned potential, and not DFT (126 atoms): 134 s on one shared H100.", "relaxations with a learned potential, and not DFT, 2 runs (126 to 169 atoms): 1 to 2 s each on one shared H100.", "rev-vdW-DF2 relaxation of a slab in our DFT code, 11 runs (126 to 169 atoms): 63 to 1,836 s each on 16 vCPUs (AMD EPYC, Intel Xeon).", "rev-vdW-DF2 single point on a slab in our DFT code, with a search for lower electronic states, 8 runs (126 to 169 atoms): 56 to 954 s each on 16 vCPUs (AMD EPYC, Intel Xeon).", "a search for a fragment's poses with the learned potential PET-MAD (155 atoms): 2,924 s on 16 vCPUs (AMD EPYC).", "a search for a fragment's poses among spectators with the learned potential PET-MAD (169 atoms): 2,094 s on 16 vCPUs (AMD EPYC).", "r²SCAN+rVV10 single point on a slab in our DFT code, with a search for lower electronic states, 4 runs (126 to 169 atoms): 146 to 421 s each on 16 vCPUs (AMD EPYC, Intel Xeon).", "optB88-vdW single point on a slab in our DFT code, with a search for lower electronic states, 4 runs (126 to 169 atoms): 58 to 102 s each on 16 vCPUs (AMD EPYC, Intel Xeon).", "RPBE single point on a slab in our DFT code, with a search for lower electronic states, 4 runs (126 to 169 atoms): 42 to 72 s each on 16 vCPUs (AMD EPYC, Intel Xeon).", "rev-vdW-DF2 force constants of an adsorbate by finite differences in our DFT code, 8 runs (169 atoms): 877 to 1,432 s each on 16 vCPUs (AMD EPYC, Intel Xeon).", "rev-vdW-DF2 relaxation with a molecule's height held in our DFT code, with the learned potential PET-MAD choosing the steps, 2 runs (169 atoms): 293 to 343 s each on 16 vCPUs (AMD EPYC, Intel Xeon)."]}